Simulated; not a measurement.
{"formula": "C22H32CuF2N4O6", "space_group": "P-1", "property": "effective masses", "method": {"name": "r²SCAN+rVV10 without spin–orbit coupling or phonons, as the bare bands' conductivity masses, averaged over each edge's carriers at 300 K", "program": "The DFT code and BoltzTraP2 26.3.1"}, "notes": ["A carrier's mass is the harmonic mean over directions.", "The distance to the next band is the least at one k-point, among the states within 0.1 eV of the edge.", "A density-of-states mass is that of one band with both spins which would hold as many carriers.", "The moments are held in their order, which a real crystal may have lost at 300 K. Another order, even of nearly the same energy, can halve or double a heavy mass.", "Values are capped at 50 mₑ. A heavier mass is only rough, and the interpolation's noise can make it far too light.", "Coordinates of k are in the reciprocal axes of the conventional cell.", "The remaining notes are on the crystal's structure and ground state.", "r²SCAN binds monovalent Cu in oxides too weakly against divalent Cu and the metal, by about 0.1 eV for each Cu atom in our test against measurement. So it makes Cu₂O unstable against CuO and Cu, though the real one is stable.", "Without a U, the gap in r²SCAN+rVV10 of a compound with moments on an open d shell can be several times too narrow.", "r²SCAN+rVV10 can choose the wrong magnetic order, or give one to a crystal that really has none."], "caution": "Some of these results are doubtful; see the notes after them.", "values": {"electron_mass_mₑ": "over 50", "electron_masses_by_direction_mₑ": {"along a": "over 50", "at 12° from the normal to the ac plane": "over 50", "at 15° from c": "over 50"}, "electron_density_of_states_mass_mₑ": 13, "effective_density_of_conduction_states_at_300_K_per_cm3": 1.1e+21, "conduction_bottom_at": "zone-boundary point k = (0.5, 0, −0.5)", "distance_to_the_next_conduction_band_of_its_spin_eV": 0.99, "distance_to_the_conduction_bottom_of_the_other_spin_eV": 1.01, "hole_mass_mₑ": "over 50", "hole_masses_by_direction_mₑ": {"at 2° from a": 37, "at 12° from the normal to the ac plane": "over 50", "at 5° from the normal to the ab plane": "over 50"}, "hole_density_of_states_mass_mₑ": 11, "effective_density_of_valence_states_at_300_K_per_cm3": 9.1e+20, "valence_top_at": "zone-boundary point k = (0, 0.5, −0.5)", "distance_to_the_next_valence_band_of_its_spin_eV": 0.83, "distance_to_the_valence_top_of_the_other_spin_eV": 0.34}, "structure": {"cell": {"a": 7.002, "b": 7.154, "c": 11.942, "alpha": 103.54, "beta": 100.63, "gamma": 100.42}, "sites": [["N", "2i", 0.2073, 0.1756, 0.1474], ["N", "2i", 0.1997, 0.8725, 0.9298], ["H", "2i", -0.0264, 0.7795, 0.3738], ["H", "2i", 0.0538, 0.1394, 0.2772], ["H", "2i", 0.0583, 0.5709, 0.8608], ["H", "2i", 0.1788, 0.2577, 0.871], ["H", "2i", 0.1705, 0.531, 0.0816], ["H", "2i", 0.1888, 0.3862, 0.3026], ["H", "2i", 0.1667, 0.8357, 0.2263], ["H", "2i", 0.1866, 0.6665, 0.7658], ["H", "2i", 0.289, 0.0845, 0.1774], ["H", "2i", 0.2845, 0.833, 0.9956], ["H", "2i", 0.2974, 0.9681, 0.9027], ["H", "2i", 0.3143, 0.2543, 0.5605], ["H", "2i", 0.3639, 0.5205, 0.0075], ["H", "2i", 0.4465, 0.4319, 0.1973], ["H", "2i", 0.4443, 0.2419, 0.0716], ["H", "2i", 0.4927, 0.6916, 0.5904], ["Cu", "1a", 0, 0, 0], ["C", "2i", 0.0957, 0.2545, 0.2342], ["C", "2i", 0.0932, 0.6999, 0.8282], ["C", "2i", 0.1302, 0.7761, 0.3892], ["C", "2i", 0.2265, 0.7356, 0.4895], ["C", "2i", 0.2483, 0.4298, 0.0355], ["C", "2i", 0.2399, 0.8092, 0.3072], ["C", "2i", 0.3498, 0.3235, 0.1169], ["C", "2i", 0.4247, 0.724, 0.5102], ["C", "2i", 0.4449, 0.1647, 0.7663], ["C", "2i", 0.4401, 0.7999, 0.3244], ["C", "2i", 0.4693, 0.2451, 0.5739], ["O", "2i", 0.1076, 0.2945, 0.9355], ["O", "2i", 0.2837, 0.2206, 0.7617], ["O", "2i", 0.4827, 0.9167, 0.1578], ["F", "2i", 0.1224, 0.7049, 0.5707]], "relaxed_in": "r²SCAN+rVV10", "starting_structure": "a measured one from the Crystallography Open Database"}, "ground_state": {"method": "r²SCAN+rVV10", "program": "dft", "energy_above_hull_meV_per_atom": 185, "magnetic_order": "ferromagnetic", "kind_of_order_is_decided_in_this_method": false}, "notes_on_the_results": {"notes": ["Electrons, whose edge lies at the zone-boundary point k = (0.5, 0, −0.5): 91 mₑ along a, 770 at 12° from the normal to the ac plane and 1300 at 15° from c, with a harmonic mean of 230. Their density-of-states mass, that of one band with both spins which would hold as many carriers as all their valleys do, is 12.8 mₑ. At the edge's own wavevector, the next band of its spin lies 1.12 eV higher. Among the states within 0.1 eV of the edge, that vertical distance falls to about 0.99 eV. The other spin's edge lies about 1.01 eV higher.", "Holes, whose edge lies at the zone-boundary point k = (0, 0.5, −0.5): 36.9 mₑ at 2° from a, 200 at 12° from the normal to the ac plane and 1600 at 5° from the normal to the ab plane, with a harmonic mean of 92. Their density-of-states mass, that of one band with both spins which would hold as many carriers as all their valleys do, is 10.9 mₑ. At the edge's own wavevector, the next band of its spin lies 0.86 eV lower. Among the states within 0.1 eV of the edge, that vertical distance falls to about 0.83 eV. The other spin's edge lies about 0.34 eV lower.", "HSE06 puts the conduction bottom at zone-boundary point k = (0.5, −0.5, 0.5), so the electrons' masses may differ from these.", "The gap of these bands, 1.78 eV, is well under HSE06's, 3.94, but HSE06 can overstate the gaps of such compounds, so either may be the nearer.", "The remaining notes are on the crystal's structure and ground state.", "Its volume ends 6% smaller than in the measured structure from which it began. The calculation leaves out thermal and zero-point expansion.", "The magnetic order is undecided, since the lowest states are too close to rank with confidence. The spins lie 7.0 Å or more apart and hardly couple, so they would be paramagnetic at all but the lowest temperatures."], "on_the_method": {"known_error": "We have no test on magnets or on crystals of molecules or on bands as narrow as its electrons' and holes', whose masses depend strongly on the functional, and whose real carriers often hop as small polarons."}}, "run_times": {"this_property": ["r²SCAN+rVV10 single point with band energies, 5 runs (67 atoms, 80 k-points, spin-polarised): from 55 s (bands at 1 k-point) to 1.9 min (bands at 58 k-points) on 16 vCPUs, summing to 7.5 min.", "BoltzTraP2, band interpolation and Boltzmann transport (67 atoms, 3 bands, 58 irreducible k-points): 2 s on 4 vCPUs (AMD EPYC).", "Together these used 2.0 vCPU-hours."]}}